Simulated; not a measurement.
{"formula": "MnWO4", "space_group": "P2/c", "property": "permittivity and refractive index", "units": {}, "notes": ["The starting structure is a measured one from the Crystallography Open Database, with 12 atoms in the primitive cell.", "The ground states with a U are in r²SCAN+U (U = 1.7 eV on Mn and 3 eV on W) and PBE+U (U = 3.9 eV on Mn and 6.2 eV on W).", "Each ground state has the lowest of a few collinear magnetic orders, which needn't be the real crystal's.", "A method without structure_from relaxed the crystal itself. Its time sums all of its runs on this crystal, with any search of magnetic orders. A method with structure_from starts from that ground state, whose runs its time leaves out, and so does one with relaxed_again_from, which then relaxes the crystal by its own method. Runs on elements and free atoms, which many crystals share, are mostly left out too. Machines differ, so like runs' times can differ severalfold. K-points are counted before symmetry."], "caution": "Some of these results are doubtful; see the notes after them.", "calculated": {"the local density approximation": [{"method": "LDA", "program": "dft", "structure_from": "LDA", "calculation": "the dielectric response", "magnetic_order_of_its_ground_state": "antiferromagnetic", "qualified_as": {"refractive index": "of the electrons alone, at long wavelengths", "birefringence": "of the electrons alone, at long wavelengths; in size"}, "caution": "Some of these results are doubtful; see the notes after them.", "values": {"static permittivity": 25.8, "electronic permittivity": 14.3, "refractive index": 3.78, "birefringence": 0.651}, "details": {"static permittivity": "a mean over directions, with 26.2 along a, 20.4 across it in the plane of a and b, and 30.9 normal to that of the calculated P2/c cell", "electronic permittivity": "a mean over directions, with 16 along a, 11.8 across it in the plane of a and b, and 15 normal to that of the calculated P2/c cell", "refractive index": "a mean over directions, with 4 along a, 3.43 across it in the plane of a and b, and 3.87 normal to that of the calculated P2/c cell"}, "vCPU_hours": 84, "longest_run": "LDA DFPT Γ-point phonons, permittivity and Born charges with their ground state (48 atoms, 96 k-points, 576-point k-mesh for the field's response in a reduced basis, spin-polarised): 2.6 h on 32 vCPUs (AMD EPYC)", "notes_on_the_results": {"notes": ["In LDA, whose gaps are usually too narrow, the least direct gap is only 0.75 eV, so the index and the figures that follow from it may be too large."]}}], "GGAs": [{"method": "BLYP", "program": "dft", "structure_from": "BLYP", "calculation": "the dielectric response", "magnetic_order_of_its_ground_state": "antiferromagnetic", "qualified_as": {"refractive index": "of the electrons alone, at long wavelengths", "birefringence": "of the electrons alone, at long wavelengths; in size"}, "caution": "Some of these results are doubtful; see the notes after them.", "values": {"static permittivity": 21.2, "electronic permittivity": 7.36, "refractive index": 2.71, "birefringence": 0.37}, "details": {"static permittivity": "a mean over directions, with 21 along a, 17.2 across it in the plane of a and b, and 25.3 normal to that of the calculated P2/c cell", "electronic permittivity": "a mean over directions, with 7.84 along a, 6.32 across it in the plane of a and b, and 7.93 normal to that of the calculated P2/c cell", "refractive index": "a mean over directions, with 2.8 along a, 2.51 across it in the plane of a and b, and 2.82 normal to that of the calculated P2/c cell"}, "vCPU_hours": 50, "longest_run": "BLYP DFPT Γ-point phonons, permittivity and Born charges with their ground state (48 atoms, 36 k-points, 144-point k-mesh for the field's response in a reduced basis, spin-polarised): 93 min on 32 vCPUs (AMD EPYC)", "notes_on_the_results": {"notes": ["In BLYP, whose gaps are usually too narrow, the least direct gap is only 1.44 eV, so the index and the figures that follow from it may be too large."]}}, {"method": "PBE", "program": "dft", "structure_from": "PBE", "calculation": "the dielectric response", "magnetic_order_of_its_ground_state": "antiferromagnetic", "qualified_as": {"refractive index": "of the electrons alone, at long wavelengths", "birefringence": "of the electrons alone, at long wavelengths; in size"}, "caution": "Some of these results are doubtful; see the notes after them.", "values": {"static permittivity": 20.6, "electronic permittivity": 7.66, "refractive index": 2.77, "birefringence": 0.362}, "details": {"static permittivity": "a mean over directions, with 20.8 along a, 16.8 across it in the plane of a and b, and 24.4 normal to that of the calculated P2/c cell", "electronic permittivity": "a mean over directions, with 8.18 along a, 6.65 across it in the plane of a and b, and 8.16 normal to that of the calculated P2/c cell", "refractive index": "a mean over directions, with 2.86 along a, 2.58 across it in the plane of a and b, and 2.86 normal to that of the calculated P2/c cell"}, "vCPU_hours": 94, "longest_run": "PBE DFPT Γ-point phonons, permittivity and Born charges with their ground state (48 atoms, 45 k-points, 96-point k-mesh for the field's response in a reduced basis, spin-polarised): 2.9 h on 32 vCPUs (Intel Xeon)", "notes_on_the_results": {"notes": ["In PBE, whose gaps are usually too narrow, the least direct gap is only 1.43 eV, so the index and the figures that follow from it may be too large."]}}, {"method": "PBEsol", "program": "dft", "structure_from": "PBEsol", "calculation": "the dielectric response", "magnetic_order_of_its_ground_state": "antiferromagnetic", "qualified_as": {"refractive index": "of the electrons alone, at long wavelengths", "birefringence": "of the electrons alone, at long wavelengths; in size"}, "caution": "Some of these results are doubtful; see the notes after them.", "values": {"static permittivity": 21.5, "electronic permittivity": 9.74, "refractive index": 3.12, "birefringence": 0.514}, "details": {"static permittivity": "a mean over directions, with 22.1 along a, 17 across it in the plane of a and b, and 25.4 normal to that of the calculated P2/c cell", "electronic permittivity": "a mean over directions, with 11.2 along a, 8.27 across it in the plane of a and b, and 9.78 normal to that of the calculated P2/c cell", "refractive index": "a mean over directions, with 3.34 along a, 2.88 across it in the plane of a and b, and 3.13 normal to that of the calculated P2/c cell"}, "vCPU_hours": 6.9, "longest_run": "PBEsol DFPT Γ-point phonons, permittivity and Born charges with their ground state (24 atoms, 90 k-points, 480-point k-mesh for the field's response in a reduced basis, spin-polarised): 26 min on 16 vCPUs (Intel Xeon)", "notes_on_the_results": {"notes": ["In PBEsol, whose gaps are usually too narrow, the least direct gap is only 1.22 eV, so the index and the figures that follow from it may be too large."]}}, {"method": "revPBE", "program": "dft", "structure_from": "revPBE", "calculation": "the dielectric response", "magnetic_order_of_its_ground_state": "antiferromagnetic", "qualified_as": {"refractive index": "of the electrons alone, at long wavelengths", "birefringence": "of the electrons alone, at long wavelengths; in size"}, "caution": "Some of these results are doubtful; see the notes after them.", "values": {"static permittivity": 21.0, "electronic permittivity": 6.69, "refractive index": 2.59, "birefringence": 0.32}, "details": {"static permittivity": "a mean over directions, with 21.2 along a, 17.5 across it in the plane of a and b, and 24.3 normal to that of the calculated P2/c cell", "electronic permittivity": "a mean over directions, with 7.04 along a, 5.84 across it in the plane of a and b, and 7.2 normal to that of the calculated P2/c cell", "refractive index": "a mean over directions, with 2.65 along a, 2.42 across it in the plane of a and b, and 2.68 normal to that of the calculated P2/c cell"}, "vCPU_hours": 34, "longest_run": "revPBE DFPT Γ-point phonons, permittivity and Born charges with their ground state (48 atoms, 30 k-points, 48-point k-mesh for the field's response in a reduced basis, spin-polarised): 63 min on 32 vCPUs (AMD EPYC)", "notes_on_the_results": {"notes": ["The k-mesh may be coarse for the vibrations. It wasn't refined further, since a small error in their forces would change the static permittivity by under 4%."]}}, {"method": "RPBE", "program": "dft", "structure_from": "RPBE", "calculation": "the dielectric response", "magnetic_order_of_its_ground_state": "antiferromagnetic", "qualified_as": {"refractive index": "of the electrons alone, at long wavelengths", "birefringence": "of the electrons alone, at long wavelengths; in size"}, "caution": "Some of these results are doubtful; see the notes after them.", "values": {"static permittivity": 21.2, "electronic permittivity": 6.44, "refractive index": 2.54, "birefringence": 0.313}, "details": {"static permittivity": "a mean over directions, with 21.4 along a, 17.8 across it in the plane of a and b, and 24.5 normal to that of the calculated P2/c cell", "electronic permittivity": "a mean over directions, with 6.75 along a, 5.62 across it in the plane of a and b, and 6.95 normal to that of the calculated P2/c cell", "refractive index": "a mean over directions, with 2.6 along a, 2.37 across it in the plane of a and b, and 2.64 normal to that of the calculated P2/c cell"}, "vCPU_hours": 81, "longest_run": "RPBE DFPT Γ-point phonons, permittivity and Born charges with their ground state (48 atoms, 30 k-points, 48-point k-mesh for the field's response in a reduced basis, spin-polarised): 2.5 h on 32 vCPUs (Intel Xeon)", "notes_on_the_results": {"notes": ["The k-mesh may be coarse for the vibrations. It wasn't refined further, since a small error in their forces would change the static permittivity by under 4%."]}}], "GGAs with dispersion forces": [{"method": "PBE+D3", "program": "dft", "structure_from": "PBE+D3", "calculation": "the dielectric response", "magnetic_order_of_its_ground_state": "antiferromagnetic", "qualified_as": {"refractive index": "of the electrons alone, at long wavelengths", "birefringence": "of the electrons alone, at long wavelengths; in size"}, "caution": "Some of these results are doubtful; see the notes after them.", "values": {"static permittivity": 20.3, "electronic permittivity": 8.52, "refractive index": 2.92, "birefringence": 0.441}, "details": {"static permittivity": "a mean over directions, with 20.5 along a, 16.1 across it in the plane of a and b, and 24.4 normal to that of the calculated P2/c cell", "electronic permittivity": "a mean over directions, with 9.57 along a, 7.29 across it in the plane of a and b, and 8.68 normal to that of the calculated P2/c cell", "refractive index": "a mean over directions, with 3.09 along a, 2.7 across it in the plane of a and b, and 2.95 normal to that of the calculated P2/c cell"}, "vCPU_hours": 5.7, "longest_run": "PBE+D3 DFPT Γ-point phonons, permittivity and Born charges with their ground state (24 atoms, 90 k-points, 360-point k-mesh for the field's response in a reduced basis, spin-polarised): 21 min on 16 vCPUs (AMD EPYC)", "notes_on_the_results": {"notes": ["In PBE+D3, whose gaps are usually too narrow, the least direct gap is only 1.37 eV, so the index and the figures that follow from it may be too large."]}}, {"method": "revPBE+D3", "program": "dft", "structure_from": "revPBE+D3", "calculation": "the dielectric response", "magnetic_order_of_its_ground_state": "antiferromagnetic", "qualified_as": {"refractive index": "of the electrons alone, at long wavelengths", "birefringence": "of the electrons alone, at long wavelengths; in size"}, "caution": "Some of these results are doubtful; see the notes after them.", "values": {"static permittivity": 19.7, "electronic permittivity": 8.02, "refractive index": 2.83, "birefringence": 0.404}, "details": {"static permittivity": "a mean over directions, with 19.9 along a, 15.6 across it in the plane of a and b, and 23.7 normal to that of the calculated P2/c cell", "electronic permittivity": "a mean over directions, with 8.93 along a, 6.92 across it in the plane of a and b, and 8.23 normal to that of the calculated P2/c cell", "refractive index": "a mean over directions, with 2.99 along a, 2.63 across it in the plane of a and b, and 2.87 normal to that of the calculated P2/c cell"}, "vCPU_hours": 8.1, "longest_run": "revPBE+D3 DFPT Γ-point phonons, permittivity and Born charges with their ground state (24 atoms, 90 k-points, 360-point k-mesh for the field's response in a reduced basis, spin-polarised): 30 min on 16 vCPUs (Intel Xeon)", "notes_on_the_results": {"notes": ["In revPBE+D3, whose gaps are usually too narrow, the least direct gap is only 1.44 eV, so the index and the figures that follow from it may be too large."]}}], "meta-GGAs": [{"method": "r²SCAN+D3, with HSE06's ε∞", "program": "dft", "structure_from": "r²SCAN+D3", "calculation": "the dielectric response", "magnetic_order_of_its_ground_state": "antiferromagnetic", "caution": "Some of these results are doubtful; see the notes after them.", "values": {"static permittivity": 15.2}, "details": {"static permittivity": "a mean over directions, with 14.4 along a, 12.3 across it in the plane of a and b, and 19 normal to that of the calculated P2/c cell"}, "vCPU_hours": 28, "longest_run": "HSE06 DFPT permittivity and Born charges with their ground state (24 atoms, 18 k-points, spin-polarised): 20 min on 32 vCPUs (Intel Xeon)", "time_is_shared_with": ["HSE06"]}, {"method": "r²SCAN+D4, with HSE06's ε∞", "program": "dft", "structure_from": "r²SCAN+D4", "calculation": "the dielectric response", "magnetic_order_of_its_ground_state": "antiferromagnetic", "values": {"static permittivity": 15.2}, "details": {"static permittivity": "a mean over directions, with 14.4 along a, 12.3 across it in the plane of a and b, and 19 normal to that of the calculated P2/c cell"}, "vCPU_hours": 21, "longest_run": "r²SCAN+D4 finite-difference Γ-point phonons with their ground state (24 atoms, 75 k-points, spin-polarised): 12 min on 16 vCPUs (AMD EPYC)", "time_is_shared_with": ["HSE06"]}, {"method": "r²SCAN+rVV10, with HSE06's ε∞", "program": "dft", "structure_from": "r²SCAN+rVV10", "calculation": "the dielectric response", "magnetic_order_of_its_ground_state": "antiferromagnetic", "values": {"static permittivity": 15.2}, "details": {"static permittivity": "a mean over directions, with 14.4 along a, 12.3 across it in the plane of a and b, and 18.9 normal to that of the calculated P2/c cell"}, "vCPU_hours": 31, "longest_run": "r²SCAN+rVV10 finite-difference Γ-point phonons with their ground state (24 atoms, 75 k-points, spin-polarised): 50 min on 16 vCPUs (AMD EPYC)", "time_is_shared_with": ["HSE06"]}, {"method": "r²SCAN, with HSE06's ε∞", "program": "dft", "structure_from": "r²SCAN", "calculation": "the dielectric response", "magnetic_order_of_its_ground_state": "antiferromagnetic", "values": {"static permittivity": 15.5}, "details": {"static permittivity": "a mean over directions, with 14.6 along a, 12.6 across it in the plane of a and b, and 19.2 normal to that of the calculated P2/c cell"}, "vCPU_hours": 25, "longest_run": "r²SCAN finite-difference Γ-point phonons with their ground state (24 atoms, 75 k-points, spin-polarised): 30 min on 16 vCPUs (Intel Xeon)", "time_is_shared_with": ["HSE06"]}], "functionals with a Hubbard U": [{"method": "PBE+U", "program": "dft", "structure_from": "PBE+U", "calculation": "the dielectric response", "magnetic_order_of_its_ground_state": "antiferromagnetic", "qualified_as": {"refractive index": "of the electrons alone, at long wavelengths", "birefringence": "of the electrons alone, at long wavelengths; in size"}, "values": {"static permittivity": 17.2, "electronic permittivity": 4.92, "refractive index": 2.22, "birefringence": 0.165}, "details": {"static permittivity": "a mean over directions, with 16.6 along a, 14.5 across it in the plane of a and b, and 20.5 normal to that of the calculated P2/c cell", "electronic permittivity": "a mean over directions, with 4.85 along a, 4.61 across it in the plane of a and b, and 5.29 normal to that of the calculated P2/c cell", "refractive index": "a mean over directions, with 2.2 along a, 2.15 across it in the plane of a and b, and 2.3 normal to that of the calculated P2/c cell"}, "vCPU_hours": 1.1, "longest_run": "PBE+U DFPT Γ-point phonons, permittivity and Born charges with their ground state (12 atoms, 72 k-points, 288-point k-mesh for the field's response in a reduced basis, spin-polarised): 4.2 min on 16 vCPUs (Intel Xeon)"}, {"method": "PBEsol+U", "program": "dft", "relaxed_again_from": "r²SCAN+U", "calculation": "the dielectric response", "magnetic_order_of_its_ground_state": "antiferromagnetic", "qualified_as": {"static permittivity": "on the crystal relaxed again in that, with a U of 3.9 eV on Mn and 6.2 eV on W", "electronic permittivity": "on the crystal relaxed again in that, with a U of 3.9 eV on Mn and 6.2 eV on W", "refractive index": "of the electrons alone, at long wavelengths, on the crystal relaxed again in that, with a U of 3.9 eV on Mn and 6.2 eV on W", "birefringence": "of the electrons alone, at long wavelengths, on the crystal relaxed again in that, with a U of 3.9 eV on Mn and 6.2 eV on W; in size"}, "values": {"static permittivity": 16.2, "electronic permittivity": 5.24, "refractive index": 2.29, "birefringence": 0.167}, "details": {"static permittivity": "a mean over directions, with 15.5 along a, 13.5 across it in the plane of a and b, and 19.6 normal to that of the calculated P2/c cell", "electronic permittivity": "a mean over directions, with 5.26 along a, 4.91 across it in the plane of a and b, and 5.54 normal to that of the calculated P2/c cell", "refractive index": "a mean over directions, with 2.29 along a, 2.22 across it in the plane of a and b, and 2.35 normal to that of the calculated P2/c cell"}, "vCPU_hours": 8.2, "longest_run": "PBEsol+U DFPT Γ-point phonons, permittivity and Born charges with their ground state (24 atoms, 75 k-points, 144-point k-mesh for the field's response in a reduced basis, spin-polarised): 28 min on 16 vCPUs (Intel Xeon)"}, {"method": "r²SCAN+U, with HSE06's ε∞", "program": "dft", "structure_from": "r²SCAN+U", "calculation": "the dielectric response", "magnetic_order_of_its_ground_state": "antiferromagnetic", "values": {"static permittivity": 15.1}, "details": {"static permittivity": "a mean over directions, with 14.3 along a, 12.5 across it in the plane of a and b, and 18.6 normal to that of the calculated P2/c cell"}, "vCPU_hours": 30, "longest_run": "r²SCAN+U finite-difference Γ-point phonons with their ground state (24 atoms, 75 k-points, spin-polarised): 41 min on 16 vCPUs (Intel Xeon)", "time_is_shared_with": ["HSE06"]}], "hybrid functionals": [{"method": "B3LYP", "program": "dft", "structure_from": "B3LYP", "calculation": "the dielectric response", "magnetic_order_of_its_ground_state": "antiferromagnetic", "qualified_as": {"refractive index": "of the electrons alone, at long wavelengths", "birefringence": "of the electrons alone, at long wavelengths; in size"}, "values": {"static permittivity": 16.4, "electronic permittivity": 4.71, "refractive index": 2.17, "birefringence": 0.164}, "details": {"static permittivity": "a mean over directions, with 15.6 along a, 13.7 across it in the plane of a and b, and 20 normal to that of the calculated P2/c cell", "electronic permittivity": "a mean over directions, with 4.75 along a, 4.35 across it in the plane of a and b, and 5.02 normal to that of the calculated P2/c cell", "refractive index": "a mean over directions, with 2.18 along a, 2.09 across it in the plane of a and b, and 2.24 normal to that of the calculated P2/c cell"}, "vCPU_hours": 47, "longest_run": "B3LYP DFPT Γ-point phonons with their ground state (24 atoms, 18 k-points, spin-polarised): 77 min on 32 vCPUs (Intel Xeon)"}, {"method": "HSE06", "program": "dft", "structure_from": "r²SCAN+U", "calculation": "the dielectric response", "magnetic_order_of_its_ground_state": "antiferromagnetic", "qualified_as": {"electronic permittivity": "on the structure from r²SCAN+U", "refractive index": "on the structure from r²SCAN+U, of the electrons alone, at long wavelengths", "birefringence": "on the structure from r²SCAN+U, of the electrons alone, at long wavelengths; in size"}, "values": {"electronic permittivity": 4.71, "refractive index": 2.17, "birefringence": 0.144}, "details": {"electronic permittivity": "a mean over directions, with 4.73 along a, 4.42 across it in the plane of a and b, and 4.99 normal to that of the calculated P2/c cell", "refractive index": "a mean over directions, with 2.17 along a, 2.1 across it in the plane of a and b, and 2.23 normal to that of the calculated P2/c cell"}, "vCPU_hours": 6.0, "longest_run": "HSE06 DFPT permittivity and Born charges with their ground state (24 atoms, 18 k-points, spin-polarised): 9.8 min on 32 vCPUs (Intel Xeon)", "time_is_shared_with": ["r²SCAN+U, with HSE06's ε∞"]}, {"method": "HSE06", "program": "dft", "structure_from": "HSE06", "calculation": "the dielectric response", "magnetic_order_of_its_ground_state": "antiferromagnetic", "qualified_as": {"refractive index": "of the electrons alone, at long wavelengths", "birefringence": "of the electrons alone, at long wavelengths; in size"}, "values": {"static permittivity": 15.6, "electronic permittivity": 4.6, "refractive index": 2.14, "birefringence": 0.144}, "details": {"static permittivity": "a mean over directions, with 15.2 along a, 13.1 across it in the plane of a and b, and 18.6 normal to that of the calculated P2/c cell", "electronic permittivity": "a mean over directions, with 4.62 along a, 4.31 across it in the plane of a and b, and 4.87 normal to that of the calculated P2/c cell", "refractive index": "a mean over directions, with 2.15 along a, 2.07 across it in the plane of a and b, and 2.21 normal to that of the calculated P2/c cell"}, "vCPU_hours": 44, "longest_run": "HSE06 DFPT Γ-point phonons with their ground state (24 atoms, 18 k-points, spin-polarised): 58 min on 32 vCPUs (Intel Xeon)"}, {"method": "HSE06", "program": "dft", "structure_from": "r²SCAN", "calculation": "the dielectric response", "magnetic_order_of_its_ground_state": "antiferromagnetic", "qualified_as": {"electronic permittivity": "on the structure from r²SCAN", "refractive index": "on the structure from r²SCAN, of the electrons alone, at long wavelengths", "birefringence": "on the structure from r²SCAN, of the electrons alone, at long wavelengths; in size"}, "values": {"electronic permittivity": 4.9, "refractive index": 2.21, "birefringence": 0.157}, "details": {"electronic permittivity": "a mean over directions, with 4.95 along a, 4.56 across it in the plane of a and b, and 5.18 normal to that of the calculated P2/c cell", "refractive index": "a mean over directions, with 2.22 along a, 2.14 across it in the plane of a and b, and 2.28 normal to that of the calculated P2/c cell"}, "vCPU_hours": 8.0, "longest_run": "HSE06 DFPT permittivity and Born charges with their ground state (24 atoms, 18 k-points, spin-polarised): 14 min on 32 vCPUs (AMD EPYC)", "time_is_shared_with": ["r²SCAN, with HSE06's ε∞"]}, {"method": "HSE06", "program": "dft", "structure_from": "r²SCAN+rVV10", "calculation": "the dielectric response", "magnetic_order_of_its_ground_state": "antiferromagnetic", "qualified_as": {"electronic permittivity": "on the structure from r²SCAN+rVV10", "refractive index": "on the structure from r²SCAN+rVV10, of the electrons alone, at long wavelengths", "birefringence": "on the structure from r²SCAN+rVV10, of the electrons alone, at long wavelengths; in size"}, "values": {"electronic permittivity": 5.01, "refractive index": 2.24, "birefringence": 0.158}, "details": {"electronic permittivity": "a mean over directions, with 5.08 along a, 4.67 across it in the plane of a and b, and 5.27 normal to that of the calculated P2/c cell", "refractive index": "a mean over directions, with 2.25 along a, 2.16 across it in the plane of a and b, and 2.3 normal to that of the calculated P2/c cell"}, "vCPU_hours": 5.9, "longest_run": "HSE06 DFPT permittivity and Born charges with their ground state (24 atoms, 18 k-points, spin-polarised): 10 min on 32 vCPUs (AMD EPYC)", "time_is_shared_with": ["r²SCAN+rVV10, with HSE06's ε∞"]}, {"method": "HSE06", "program": "dft", "structure_from": "r²SCAN+D3", "calculation": "the dielectric response", "magnetic_order_of_its_ground_state": "antiferromagnetic", "qualified_as": {"electronic permittivity": "on the structure from r²SCAN+D3", "refractive index": "on the structure from r²SCAN+D3, of the electrons alone, at long wavelengths", "birefringence": "on the structure from r²SCAN+D3, of the electrons alone, at long wavelengths; in size"}, "values": {"electronic permittivity": 4.98, "refractive index": 2.23, "birefringence": 0.158}, "details": {"electronic permittivity": "a mean over directions, with 5.05 along a, 4.64 across it in the plane of a and b, and 5.25 normal to that of the calculated P2/c cell", "refractive index": "a mean over directions, with 2.25 along a, 2.16 across it in the plane of a and b, and 2.29 normal to that of the calculated P2/c cell"}, "vCPU_hours": 12, "longest_run": "HSE06 DFPT permittivity and Born charges with their ground state (24 atoms, 18 k-points, spin-polarised): 20 min on 32 vCPUs (Intel Xeon)", "time_is_shared_with": ["r²SCAN+D3, with HSE06's ε∞"]}, {"method": "HSE06", "program": "dft", "structure_from": "r²SCAN+D4", "calculation": "the dielectric response", "magnetic_order_of_its_ground_state": "antiferromagnetic", "qualified_as": {"electronic permittivity": "on the structure from r²SCAN+D4", "refractive index": "on the structure from r²SCAN+D4, of the electrons alone, at long wavelengths", "birefringence": "on the structure from r²SCAN+D4, of the electrons alone, at long wavelengths; in size"}, "values": {"electronic permittivity": 4.92, "refractive index": 2.22, "birefringence": 0.159}, "details": {"electronic permittivity": "a mean over directions, with 4.98 along a, 4.58 across it in the plane of a and b, and 5.2 normal to that of the calculated P2/c cell", "refractive index": "a mean over directions, with 2.23 along a, 2.14 across it in the plane of a and b, and 2.28 normal to that of the calculated P2/c cell"}, "vCPU_hours": 6.3, "longest_run": "HSE06 DFPT permittivity and Born charges with their ground state (24 atoms, 18 k-points, spin-polarised): 11 min on 32 vCPUs (Intel Xeon)", "time_is_shared_with": ["r²SCAN+D4, with HSE06's ε∞"]}, {"method": "HSE06+D3", "program": "dft", "structure_from": "HSE06+D3", "calculation": "the dielectric response", "magnetic_order_of_its_ground_state": "antiferromagnetic", "qualified_as": {"refractive index": "of the electrons alone, at long wavelengths", "birefringence": "of the electrons alone, at long wavelengths; in size"}, "caution": "Some of these results are doubtful; see the notes after them.", "values": {"static permittivity": 14.9, "electronic permittivity": 4.75, "refractive index": 2.18, "birefringence": 0.141}, "details": {"static permittivity": "a mean over directions, with 14.5 along a, 12.2 across it in the plane of a and b, and 17.9 normal to that of the calculated P2/c cell", "electronic permittivity": "a mean over directions, with 4.79 along a, 4.45 across it in the plane of a and b, and 5 normal to that of the calculated P2/c cell", "refractive index": "a mean over directions, with 2.19 along a, 2.11 across it in the plane of a and b, and 2.24 normal to that of the calculated P2/c cell"}, "vCPU_hours": 24, "longest_run": "HSE06+D3 DFPT Γ-point phonons with their ground state (24 atoms, 18 k-points, spin-polarised): 35 min on 32 vCPUs (AMD EPYC)"}, {"method": "HSEsol", "program": "dft", "structure_from": "HSEsol", "calculation": "the dielectric response", "magnetic_order_of_its_ground_state": "antiferromagnetic", "qualified_as": {"refractive index": "of the electrons alone, at long wavelengths", "birefringence": "of the electrons alone, at long wavelengths; in size"}, "values": {"static permittivity": 15.1, "electronic permittivity": 4.83, "refractive index": 2.2, "birefringence": 0.146}, "details": {"static permittivity": "a mean over directions, with 14.8 along a, 12.6 across it in the plane of a and b, and 18.1 normal to that of the calculated P2/c cell", "electronic permittivity": "a mean over directions, with 4.89 along a, 4.52 across it in the plane of a and b, and 5.08 normal to that of the calculated P2/c cell", "refractive index": "a mean over directions, with 2.21 along a, 2.13 across it in the plane of a and b, and 2.25 normal to that of the calculated P2/c cell"}, "vCPU_hours": 31, "longest_run": "HSEsol DFPT Γ-point phonons with their ground state (24 atoms, 18 k-points, spin-polarised): 46 min on 32 vCPUs (Intel Xeon)"}, {"method": "PBE0", "program": "dft", "structure_from": "PBE0", "calculation": "the dielectric response", "magnetic_order_of_its_ground_state": "antiferromagnetic", "qualified_as": {"refractive index": "of the electrons alone, at long wavelengths", "birefringence": "of the electrons alone, at long wavelengths; in size"}, "values": {"static permittivity": 15.6, "electronic permittivity": 4.56, "refractive index": 2.13, "birefringence": 0.142}, "details": {"static permittivity": "a mean over directions, with 15.2 along a, 13 across it in the plane of a and b, and 18.5 normal to that of the calculated P2/c cell", "electronic permittivity": "a mean over directions, with 4.57 along a, 4.27 across it in the plane of a and b, and 4.83 normal to that of the calculated P2/c cell", "refractive index": "a mean over directions, with 2.14 along a, 2.07 across it in the plane of a and b, and 2.2 normal to that of the calculated P2/c cell"}, "vCPU_hours": 28, "longest_run": "PBE0 DFPT Γ-point phonons with their ground state (24 atoms, 18 k-points, spin-polarised): 34 min on 32 vCPUs (AMD EPYC)"}, {"method": "r²SCAN+U with independent particles and HSE06's gap", "program": "dft", "structure_from": "r²SCAN+U", "calculation": "an absorption spectrum", "magnetic_order_of_its_ground_state": "antiferromagnetic", "qualified_as": {"electronic permittivity": "a mean over directions"}, "values": {"electronic permittivity": 5.06}, "vCPU_hours": 6.9, "longest_run": "r²SCAN+U single point with independent-particle optics (24 atoms, 150 k-points, 104 empty bands, spin-polarised): 20 min on 16 vCPUs (Intel Xeon)", "time_is_shared_with": ["r²SCAN+U with independent particles and HSE06's gap, at 589 nm", "r²SCAN+U with independent particles and HSE06's gap, at long wavelengths"]}, {"method": "r²SCAN+U with independent particles and HSE06's gap, at 589 nm", "program": "dft", "structure_from": "r²SCAN+U", "calculation": "an absorption spectrum", "magnetic_order_of_its_ground_state": "antiferromagnetic", "qualified_as": {"refractive index": "a mean over directions", "birefringence": "in size"}, "values": {"refractive index": 2.35, "birefringence": 0.208}, "vCPU_hours": 6.9, "longest_run": "r²SCAN+U single point with independent-particle optics (24 atoms, 150 k-points, 104 empty bands, spin-polarised): 20 min on 16 vCPUs (Intel Xeon)", "time_is_shared_with": ["r²SCAN+U with independent particles and HSE06's gap", "r²SCAN+U with independent particles and HSE06's gap, at long wavelengths"]}, {"method": "r²SCAN+U with independent particles and HSE06's gap, at long wavelengths", "program": "dft", "structure_from": "r²SCAN+U", "calculation": "an absorption spectrum", "magnetic_order_of_its_ground_state": "antiferromagnetic", "qualified_as": {"refractive index": "a mean over directions", "birefringence": "in size"}, "values": {"refractive index": 2.25, "birefringence": 0.172}, "vCPU_hours": 6.9, "longest_run": "r²SCAN+U single point with independent-particle optics (24 atoms, 150 k-points, 104 empty bands, spin-polarised): 20 min on 16 vCPUs (Intel Xeon)", "time_is_shared_with": ["r²SCAN+U with independent particles and HSE06's gap", "r²SCAN+U with independent particles and HSE06's gap, at 589 nm"]}]}, "without_a_value": [{"methods": ["the dielectric response, on r²SCANh"], "why": "It ran, and gave no value of this that we count. Its report says: A magnet's response isn't set up here in r²SCANh."}, {"methods": ["the dielectric response, on r²SCAN0"], "why": "It ran, and gave no value of this that we count. Its report says: A magnet's response isn't set up here in r²SCAN0."}], "notes_on_the_results": {"notes_on_several_methods": [{"methods": ["PBE+D3", "revPBE+D3", "r²SCAN+D3, with HSE06's ε∞", "HSE06, on the structure from r²SCAN+D3", "HSE06+D3"], "note": "D3's coefficients change steeply with this crystal's size, which may have given it a false cell, energy, modulus or magnetic order."}]}}